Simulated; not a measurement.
{"title": "A matched pair for the selective deposition of Ru: Ru(acac)₃, with no inhibitor, on oxidised Ru and on Si₃N₄", "precursor": "Ru(acac)₃ [tris(acetylacetonato)ruthenium]", "co-reactant": "H₂ [hydrogen]", "series": ["Selective deposition: Ru(acac)₃ [tris(acetylacetonato)ruthenium], with no inhibitor, on two surfaces. The first is each member in turn, and the second is amorphous Si₃N₄ with 4.3 NH₂ and 4.3 NH per nm²"], "method": "Plane-wave PAW DFT, on periodic slabs. Learned potentials quenched any glass and proposed the poses and paths, and r²SCAN+rVV10 refined the lowest, so it gives the structures, bond lengths and charges. The other functionals' energies are single points on those structures, with hybrids only where the slab has a gap. A lower pose or path may exist, and only a few sorts of first reaction were searched.", "known_errors": "Such calculations failed our test of whether they predict a measured selectivity. A kinetic rule, which we fixed beforehand, turned their energies into a call of growth on one surface, on the other, or with no selectivity. It was right for 22 of 50 published cases (44%), where always saying “no selectivity” is right for 25. Of the 25 selective cases it got 6 and had 3 backwards, and it called 9 of the other 25 selective. Where all the functionals agreed it was right for 19 of 38. On 24 further cases it got 11, as does that same guess. This tests the slabs, the energies and that rule together, and says nothing of any one energy's accuracy. The simpler comparisons of rates that are given here weren't tested themselves, and neither they nor the methods' agreement should be read as a forecast of whether or where a film grows. Each surface is one small, ideal patch, which is taken to stay as it is. A rate is that of the most reactive site that was found, however scarce, so a face with few such sites can seem as reactive as one with many. Steps, grain boundaries, dirt, later reactions, the precursor's decomposition in the gas and the growth of nuclei are left out, so a ratio of first steps' rates isn't a film's selectivity. This method's transition states missed our check against measurements: r²SCAN+rVV10 put 18 of 19, mostly of small molecules on silicon and metals, lower against the gas than experiments do, and was off by 0.38 eV on average (76% of their mean size, or 3.7 decades in a rate at 250 °C), and rev-vdW-DF2 by 0.30 eV (59%). A second check judged r²SCAN+rVV10's mean errors by pass marks that we fixed beforehand. Its measurements are mostly of small molecules, and its desorptions mostly of weakly bound ones, near 200 K. The 55 free-energy barriers to desorption from metals were 22% off, mostly too high, which passes, but is no better than guessing one value for all (rev-vdW-DF2 was 30% off, mostly too low, and misses). Without Au and Ag r²SCAN+rVV10's error is 32%, which would miss. The 31 on bare oxides and graphite were 18% off, which passes (rev-vdW-DF2 was 29% off, and misses). The 20 prefactors of desorption were 1.5 decades off, mostly too high, which only just passes, but is no better than guessing one value for all. The 16 free-energy barriers to a first reaction on metals were 26% off, mostly too low, which misses (rev-vdW-DF2 was 26% off, mostly too low, and misses). The 14 free-energy barriers to a layer's decomposition on metals were 51% off, mostly too high, which misses, and is no better than guessing one value for all (rev-vdW-DF2 was 50% off, and misses). The worst was four times too high, in a perfect layer that left its fragments no free site, and 3 more layers gave no value. The 10 chances that a precursor reacts at a collision were 4.2 decades off, too high in 8, which misses, and is no better than guessing one value for all (rev-vdW-DF2 was 4.0 decades off, too high in 8, and misses). About half of those references are our estimates from the dose that saturates a face, whereas the calculation is for its best site. The 12 chances that H₂ or CH₄ reacts at a collision with a metal were 1.6 decades off, too high in 12, which passes (rev-vdW-DF2 was 1.0 decades off, too high in 10, and passes). The 43 full layers' densities were 27% off, which misses. On metals the outcome was right for 42 of 43 molecules that react on heating, and 18 of 27 that leave whole, which misses. Another 5 of its slowest cases hadn't ended. No rate was checked for a precursor of Mo, Ru or Hf, on a native oxide, or for any precursor on a layer. The Si₃N₄ slab isn't in its lowest form. The values here count from the slab as it was prepared, unless they say otherwise.", "definitions": "Energies are electronic ones, in eV, with no zero-point term. A binding energy, a top and a reaction energy count from the surface and the molecule apart, and are negative where they lie lower. A reaction's top is its highest saddle, or what stands in for one, and its products may lie higher still. Its barrier is that top above the whole molecule's bound state, as it's given. No barrier was searched between that state and the gas or a path's start, so the desorption barrier is taken as the binding's size. A reaction's values are those of the site where its path was followed, and its product may lie lower at another. A table of the fastest reaction's rates takes each method's own fastest at each temperature. A star marks what is bound to the surface, and ·H a molecule or ligand that has taken up a hydrogen.", "rates": {"about": "Rates are by transition-state theory, from each named method's energies on r²SCAN+rVV10's structures, with a value for each temperature. The spread is the range of the methods' logarithms. rev-vdW-DF2 and optB88-vdW are close kin, so their agreement shows little. Gases are ideal, with their translation, rigid rotation, symmetry number and spin. Calculated vibrations are r²SCAN+rVV10's harmonic ones, of the whole molecule and of the surface's light atoms that it engages. A small imaginary one counts as real, and any under 50 cm⁻¹ is raised to that. Estimated vibrations come from a rule of ours, which turns a gas's rigid motions into soft vibrations and is fitted to calculated ones, so their prefactors are only typical ones. On 919 calculated states, most of them outside that fit, it misses the free energy's thermal part by 12% on average (about 13-fold in a rate at 280 °C), and by far more with bulky ligands, so it's shifted to match a like calculated state where there is one. Every site is taken to cover 0.2 nm², to match the calculated one, to ignore its neighbours and to trap each molecule that strikes it while it's empty. Desorption follows from that by detailed balance. “At once” marks a constant over kT/h, about 10¹³ s⁻¹, where this theory fails and no spread is given. A reaction's rate is how fast an unreacted site is converted for good, if that were its only reaction. A product can fall back until its by-product leaves, or until a further step uses it up, which is assumed to take a second. Only the time that a site spends unreacted is counted, so a rate can exceed that step's. The rate includes the wait for a molecule, so it can't exceed the collisions, and methods that all reach that limit may still differ on the barrier. Tunnelling, other conformers and a weakly bound molecule's free gliding are left out, so the spread isn't the whole error. These are single steps on an ideal face, and not rates of growth.", "celsius": [150, 250, 350], "pressures_Pa": {"precursor": 10, "co-reactant": 100}}, "surfaces": {"oxidised Ru": {"is": "a disordered RuO₂ layer on Ru(0001), with 3.8 OH per nm² (a model of ruthenium's native oxide)", "note": "This is one patch of 1.6 nm², whose sites differ from each other and from other patches', and it has many forms of much the same energy. Its thickness and oxygen content were set, and not calculated. In r²SCAN+rVV10 some of its Ru have weak moments, which weren't checked against a measurement.", "work_function_eV": {"r²SCAN+rVV10": 5.54}}, "Si₃N₄": {"is": "amorphous Si₃N₄ with 4.3 NH₂ and 4.3 NH per nm²", "note": "This is one patch of 1.2 nm² of one glass, whose sites differ from each other and from other patches'. Its top has tetrahedra that share an edge, which may be unusually reactive.", "slab's_band_edges_from_the_vacuum_eV": {"r²SCAN+rVV10": {"highest_filled": -4.53, "lowest_empty": -0.76}, "HSE06-D3(BJ)": {"highest_filled": -5.15, "lowest_empty": -0.75}}}}, "precursor_on_the_clean_surfaces": {"oxidised Ru": {"cell": "1.57 nm², 132 atoms before the gas, 1×1 k-points and 540 eV", "doubts": ["Some of these results are doubtful; see the notes after them."], "whole_molecule": {"held_by": "1 bond between its C and the face's Ru and 1 hydrogen bond between its O and the face's H", "shortest_distances_Å": {"its C to the face's Ru": 2.29, "its O to the face's H": 1.86}, "its_most_stretched_bond": "C–C, by 5%", "bader_charge_of_the_bound_molecule_e": 0.42, "binding_energy_eV": {"r²SCAN+rVV10": -1.86, "rev-vdW-DF2": -1.41, "optB88-vdW": -1.79, "spread": "0.45 eV (24%)"}, "vibrations": "calculated", "desorption": {"log10_prefactor_per_second_at_250_C": 21.3, "log10_rate_constant_per_second": {"r²SCAN+rVV10": [0.4, 4.4, 7.1], "rev-vdW-DF2": [5.7, 8.7, 10.7], "optB88-vdW": [1.2, 5.1, 7.7], "spread": [5.3, 4.3, 3.6]}}}, "fastest_reaction_by_r²SCAN+rVV10_at_250_C": {"equation": "O–H* + Ru(acac)₃ → O–Ru(acac)₂* + Hacac", "sort": "exchange of its acac with the face's O–H", "lengths_at_its_top_Å": {"O–H, parting": 0.98, "H–O, forming": 1.82, "Ru–O, forming": 2.42}, "barrier_eV": {"r²SCAN+rVV10": 1.29, "rev-vdW-DF2": 1.21, "optB88-vdW": 1.12, "spread": "0.17 eV (13%)"}, "top_eV": {"r²SCAN+rVV10": -0.57, "rev-vdW-DF2": -0.2, "optB88-vdW": -0.67, "spread": "0.47 eV (82%)"}, "reaction_energy_with_the_by_product_in_the_gas_eV": {"r²SCAN+rVV10": -0.02, "rev-vdW-DF2": 0.07, "optB88-vdW": -0.16, "spread": "0.23 eV"}, "the_same_with_the_product_settled_to_a_lower_form_which_the_rates_do_not_use_eV": {"r²SCAN+rVV10": -1.13, "rev-vdW-DF2": -0.98, "optB88-vdW": -1.21, "spread": "0.23 eV (20%)"}, "desorption_barrier_of_the_by_product_eV": {"r²SCAN+rVV10": 1.5, "rev-vdW-DF2": 1.21, "optB88-vdW": 1.47, "spread": "0.29 eV (19%)"}, "vibrations": "calculated", "log10_prefactor_per_second_at_250_C": 13.0}, "log10_rate_of_the_fastest_reaction_per_site_per_second": {"r²SCAN+rVV10": [-2.2, 0.2, -0.4], "rev-vdW-DF2": [-2.8, -3.1, -3.3], "optB88-vdW": [-0.1, 1.4, 0.5], "spread": [2.7, 4.5, 3.8]}, "other_reactions": [{"equation": "Ru(acac)₃ → C₁₅H₂₀O₆Ru* + H*, by C–H scission", "doubts": ["Some of these results are doubtful; see the notes after them."], "r²SCAN+rVV10": {"top_eV": -0.53}, "notes_on_the_results": {"doubts": ["At 250 °C its product mostly falls back.", "Its product is a neutral RuC₁₅H₂₀O₆ with no bond to the face, which could desorb. That wasn't calculated, so its rate isn't that of anything's staying, and leaves out any escape before that product falls back.", "Its reaction energy is that of a lower form of the product, to which no way was calculated."]}}, {"equation": "Ru(acac)₃ → RuC₁₅H₂₁O₆*, with new covalent bonds", "notes_on_the_results": {"doubts": ["No path was found."]}}], "notes_on_the_results": {"doubts": ["No result was reached for a reaction in which the face's O–H bond parts, which might be fast."]}}, "Si₃N₄": {"cell": "2.33 nm², 210 atoms before the gas, 1×1 k-points and 540 eV", "doubts": ["Some of these results are doubtful; see the notes after them."], "whole_molecule": {"held_by": "1 hydrogen bond between its O and the face's H", "shortest_distances_Å": {"its O to the face's H": 2.14}, "bader_charge_of_the_bound_molecule_e": -0.03, "binding_energy_eV": {"r²SCAN+rVV10": -1.18, "rev-vdW-DF2": -0.99, "optB88-vdW": -1.36, "HSE06-D3(BJ)": -1.31, "spread": "0.37 eV (31%)"}, "vibrations": "calculated", "desorption": {"log10_prefactor_per_second_at_250_C": 20.3, "log10_rate_constant_per_second": {"r²SCAN+rVV10": [7.5, 10.0, 11.6], "rev-vdW-DF2": [9.8, 11.8, "at once"], "optB88-vdW": [5.4, 8.3, 10.2], "HSE06-D3(BJ)": [5.9, 8.7, 10.5], "spread": [4.4, 3.5, null]}}}, "fastest_reaction_by_r²SCAN+rVV10_at_250_C": {"equation": "N–H* + Ru(acac)₃ → N–Ru(acac)₂* + Hacac", "sort": "exchange of its acac with the face's N–H", "lengths_at_its_top_Å": {"N–H, parting": 1.03, "H–O, forming": 1.74, "Ru–N, forming": 2.65}, "barrier_eV": {"r²SCAN+rVV10": 1.64, "rev-vdW-DF2": 1.6, "optB88-vdW": 1.5, "HSE06-D3(BJ)": 1.66, "spread": "0.16 eV (10%)"}, "top_eV": {"r²SCAN+rVV10": 0.45, "rev-vdW-DF2": 0.61, "optB88-vdW": 0.15, "HSE06-D3(BJ)": 0.35, "spread": "0.46 eV (102%)"}, "reaction_energy_with_the_by_product_in_the_gas_eV": {"r²SCAN+rVV10": 0.85, "rev-vdW-DF2": 0.79, "optB88-vdW": 0.59, "HSE06-D3(BJ)": 0.57, "spread": "0.28 eV (33%)"}, "the_same_with_the_product_settled_to_a_lower_form_which_the_rates_do_not_use_eV": {"r²SCAN+rVV10": 0.0, "rev-vdW-DF2": -0.03, "optB88-vdW": -0.18, "HSE06-D3(BJ)": -0.25, "spread": "0.25 eV"}, "desorption_barrier_of_the_by_product_eV": {"r²SCAN+rVV10": 1.43, "rev-vdW-DF2": 1.29, "optB88-vdW": 1.54, "HSE06-D3(BJ)": 1.27, "spread": "0.27 eV (19%)"}, "vibrations": "calculated", "log10_prefactor_per_second_at_250_C": 12.7}, "log10_rate_of_the_fastest_reaction_per_site_per_second": {"r²SCAN+rVV10": [-10.1, -8.9, -8.1], "rev-vdW-DF2": [-11.9, -10.3, -9.3], "optB88-vdW": [-6.4, -5.9, -5.6], "HSE06-D3(BJ)": [-8.8, -7.8, -7.2], "spread": [5.5, 4.4, 3.7]}, "notes_on_the_results": {"doubts": ["D3's coefficients for Ru switch near these structures, by a step of about 0.13 eV for each such atom, so HSE06-D3(BJ)'s values are less sure."]}}}, "co_reactant_on_the_clean_surface": {"oxidised Ru": {"cell": "1.57 nm², 132 atoms before the gas, 1×1 k-points and 540 eV", "whole_molecule": {"held_by": "no bond or hydrogen bond, going by distances", "shortest_distances_Å": {"its H to the face's Ru": 1.98}, "its_most_stretched_bond": "H–H, by 6%", "bader_charge_of_the_bound_molecule_e": 0.08, "binding_energy_eV": {"r²SCAN+rVV10": -0.27, "rev-vdW-DF2": -0.15, "optB88-vdW": -0.15, "spread": "0.12 eV (44%)"}, "vibrations": "calculated", "desorption": {"log10_rate_constant_per_second": {"r²SCAN+rVV10": ["at once", "at once", "at once"], "rev-vdW-DF2": ["at once", "at once", "at once"], "optB88-vdW": ["at once", "at once", "at once"]}}}, "fastest_reaction_by_r²SCAN+rVV10_at_250_C": {"equation": "OH* + H₂ → H* + H₂O", "sort": "condensation of its H–H with the face's O–H group", "lengths_at_its_top_Å": {"H–H, parting": 0.86, "H–O, forming": 1.56, "Ru–H, forming": 1.87}, "barrier_eV": {"r²SCAN+rVV10": 0.54, "rev-vdW-DF2": 0.55, "optB88-vdW": 0.61, "spread": "0.07 eV (13%)"}, "top_eV": {"r²SCAN+rVV10": 0.27, "rev-vdW-DF2": 0.4, "optB88-vdW": 0.46, "spread": "0.19 eV (70%)"}, "reaction_energy_with_the_by_product_in_the_gas_eV": {"r²SCAN+rVV10": 0.39, "rev-vdW-DF2": 0.43, "optB88-vdW": 0.5, "spread": "0.11 eV (28%)"}, "desorption_barrier_of_the_by_product_eV": {"r²SCAN+rVV10": 1.27, "rev-vdW-DF2": 1.13, "optB88-vdW": 1.16, "spread": "0.14 eV (11%)"}, "vibrations": "calculated", "log10_prefactor_per_second_at_250_C": 12.2}, "log10_rate_of_the_fastest_reaction_per_site_per_second": {"r²SCAN+rVV10": [-0.8, 0.0, 0.5], "rev-vdW-DF2": [-2.4, -1.3, -0.6], "optB88-vdW": [-3.0, -1.8, -1.0], "spread": [2.2, 1.8, 1.5]}, "other_reactions": [{"equation": "H₂ → H* + H*", "r²SCAN+rVV10": {"top_eV": -0.2, "reaction_energy_eV": -0.72}, "notes_on_the_results": {"doubts": ["At 250 °C its product mostly falls back."]}}]}}, "co_reactant_on_what_the_precursor_leaves_at_250_C": {"oxidised Ru": {"the_fragment": "It's the product of O–H* + Ru(acac)₃ → O–Ru(acac)₂* + Hacac. The fragment is taken as given. By r²SCAN+rVV10 at 250 °C and 10 Pa it forms at 10^0.2 s⁻¹ for each site. An atom that is called the face's may be the fragment's.", "cell": "1.57 nm², 160 atoms before the gas, 1×1 k-points and 540 eV", "whole_molecule": {"held_by": "no bond or hydrogen bond, going by distances", "shortest_distances_Å": {"its H to the face's Ru": 1.99}, "its_most_stretched_bond": "H–H, by 6%", "bader_charge_of_the_bound_molecule_e": 0.06, "binding_energy_eV": {"r²SCAN+rVV10": -0.21, "rev-vdW-DF2": -0.1, "optB88-vdW": -0.11, "spread": "0.11 eV (52%)"}, "vibrations": "calculated", "desorption": {"log10_rate_constant_per_second": {"r²SCAN+rVV10": ["at once", "at once", "at once"], "rev-vdW-DF2": ["at once", "at once", "at once"], "optB88-vdW": ["at once", "at once", "at once"]}}}, "fastest_reaction_by_r²SCAN+rVV10_at_250_C": {"equation": "Ru(acac)₂* + H₂ → RuH(acac)* + Hacac", "doubts": ["Some of these results are doubtful; see the notes after them."], "sort": "transfer of its hydrogen to the fragment's acac", "lengths_at_its_top_Å": {"H–H, parting": 0.76, "H–O, forming": 2.05, "Ru–H, forming": 2.28}, "barrier_eV": {"r²SCAN+rVV10": 1.57, "rev-vdW-DF2": 1.51, "optB88-vdW": 1.45, "spread": "0.12 eV (8%)"}, "top_eV": {"r²SCAN+rVV10": 1.37, "rev-vdW-DF2": 1.4, "optB88-vdW": 1.33, "spread": "0.07 eV (5%)"}, "reaction_energy_with_the_by_product_in_the_gas_eV": {"r²SCAN+rVV10": 2.02, "rev-vdW-DF2": 1.83, "optB88-vdW": 2.04, "spread": "0.21 eV (10%)"}, "the_same_with_the_product_settled_to_a_lower_form_which_the_rates_do_not_use_eV": {"r²SCAN+rVV10": 1.05, "rev-vdW-DF2": 0.93, "optB88-vdW": 1.12, "spread": "0.19 eV (18%)"}, "vibrations": "calculated", "log10_prefactor_per_second_at_250_C": 13.7, "notes_on_the_results": {"doubts": ["Its rate has the by-product leave before the product takes its settled form. If the two go together, the reaction may last more readily than its rate says, by up to 1.9 decades in r²SCAN+rVV10 at 250 °C."]}}, "log10_rate_of_the_fastest_reaction_per_site_per_second": {"r²SCAN+rVV10": [-14.3, -11.0, -7.9], "rev-vdW-DF2": [-13.4, -9.6, -7.2], "optB88-vdW": [-15.3, -11.2, -8.0], "spread": [1.9, 1.6, 0.8]}}, "Si₃N₄": {"the_fragment": "It's the product of N–H* + Ru(acac)₃ → N–Ru(acac)₂* + Hacac. The fragment is taken as given. By r²SCAN+rVV10 at 250 °C and 10 Pa it forms at 10^-8.9 s⁻¹ for each site. An atom that is called the face's may be the fragment's.", "cell": "2.33 nm², 238 atoms before the gas, 1×1 k-points and 540 eV", "doubts": ["Some of these results are doubtful; see the notes after them."], "whole_molecule": {"held_by": "no bond or hydrogen bond, going by distances", "shortest_distances_Å": {"its H to the face's C": 2.79}, "bader_charge_of_the_bound_molecule_e": 0.0, "binding_energy_eV": {"r²SCAN+rVV10": -0.1, "rev-vdW-DF2": -0.08, "optB88-vdW": -0.11, "HSE06-D3(BJ)": -0.1, "spread": "0.03 eV (30%)"}, "vibrations": "calculated", "desorption": {"log10_prefactor_per_second_at_250_C": 12.8, "log10_rate_constant_per_second": {"r²SCAN+rVV10": [12.7, 12.8, 12.8], "rev-vdW-DF2": [12.9, 12.9, 12.8], "optB88-vdW": [12.5, 12.6, 12.6], "HSE06-D3(BJ)": [12.6, 12.7, 12.7], "spread": [0.4, 0.3, 0.2]}}}, "fastest_reaction_by_r²SCAN+rVV10_at_250_C": {"equation": "Ru(acac)₂* + H₂ → RuH(acac)* + Hacac", "doubts": ["Its top is the highest structure on the lowest way through all that DFT's search calculated, and may be no true saddle.", "Some of these results are doubtful; see the notes after them."], "sort": "transfer of its hydrogen to the fragment's acac", "lengths_at_its_top_Å": {"H–H, parting": 1.02, "H–O, forming": 1.21, "Ru–H, forming": 1.73}, "barrier_eV": {"r²SCAN+rVV10": 1.21, "rev-vdW-DF2": 1.22, "optB88-vdW": 1.26, "HSE06-D3(BJ)": 1.19, "spread": "0.07 eV (6%)"}, "top_eV": {"r²SCAN+rVV10": 1.11, "rev-vdW-DF2": 1.13, "optB88-vdW": 1.15, "HSE06-D3(BJ)": 1.08, "spread": "0.07 eV (6%)"}, "reaction_energy_with_the_by_product_in_the_gas_eV": {"r²SCAN+rVV10": 1.41, "rev-vdW-DF2": 1.31, "optB88-vdW": 1.58, "HSE06-D3(BJ)": 1.04, "spread": "0.54 eV (38%)"}, "vibrations": "calculated", "log10_prefactor_per_second_at_250_C": 10.1, "notes_on_the_results": {"doubts": ["An approximate top stands in for its transition state, so its rate is rough."]}}, "log10_rate_of_the_fastest_reaction_per_site_per_second": {"r²SCAN+rVV10": [-10.3, -7.7, -6.0], "rev-vdW-DF2": [-10.6, -7.9, -6.1], "optB88-vdW": [-10.9, -8.1, -6.3], "HSE06-D3(BJ)": [-10.0, -7.4, -5.7], "spread": [0.9, 0.7, 0.6]}, "notes_on_the_results": {"doubts": ["D3's coefficients for Ru switch near these structures, by a step of about 0.12 eV for each such atom, so HSE06-D3(BJ)'s values are less sure."]}}}, "comparison": {"about": "These are calculated steps on ideal slabs, and no forecast of whether or where a film grows, even where the methods agree. A rule that we built on such steps called 22 of 50 published cases of selective deposition rightly (44%), where always saying “no selectivity” gets 25. What follows comes from the same states as the rates above. The precursor's uptake is how often an empty site gains it for at least a second. Where the bound molecule stays that long, every collision is assumed to count, less any that a calculated saddle before that state turns back. Otherwise it's the collisions times the chance of its likeliest reaction that leaves its central atom there. It has a range where a product can fall back or carry that atom off, or where the whole molecule, if it ignored its neighbours, would fill most sites but leaves within a second, as the further step that uses that state up takes a second or no time. Where r²SCAN+rVV10 has a by-product leave within that second, its calculated exit is the further step, and gives no range.", "log10_of_the_precursor's_uptake_on_oxidised Ru_over_that_on_Si₃N₄": {"r²SCAN+rVV10": ["11.6 to 14.2", 9.3, 7.7], "rev-vdW-DF2": [9.1, 7.2, 6.0], "optB88-vdW": ["9.2 to 10.5", 7.3, 6.0], "spread": [5.1, 2.1, 1.7]}, "at_250_C": "By r²SCAN+rVV10, on oxidised Ru the precursor is taken up by reacting (O–H* + Ru(acac)₃ → O–Ru(acac)₂* + Hacac), at about 10^0 s⁻¹. On oxidised Ru a reaction whose path wasn't found could be faster. On Si₃N₄ the precursor is taken up by reacting (N–H* + Ru(acac)₃ → N–Ru(acac)₂* + Hacac), at about 10^-9 s⁻¹. Its calculated uptake is at least tenfold faster on oxidised Ru by all 3 methods."}, "run_times": {"about": "Measured hours of all the calculations that this pair draws on, most of which other records share. A card is a GPU.", "programs": ["dft", "dft", "PET-MAD-S 1.6.0", "PET-OMat-S 1.0.0", "dft-python", "simple-dftd3 1.7"], "r²SCAN+rVV10": {"core_hours": 5115.66, "card_hours": 0.82}, "rev-vdW-DF2": {"core_hours": 141.72}, "optB88-vdW": {"core_hours": 225.73}, "HSE06-D3(BJ)": {"core_hours": 173.87, "card_hours": 0.01}, "ωB97M-V": {"core_hours": 55.15}, "searches, and other runs": {"core_hours": 1654.02, "card_hours": 0.16}}}